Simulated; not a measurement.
{"formula": "HfCo4Pd", "space_group": "F-43m", "property": "band gap", "method": {"name": "HSE06, without phonons or spin–orbit coupling", "program": "dft", "known_error": "In our tests HSE06 closed several narrow gaps, of up to 0.3 eV, and an optical one of 0.75 eV. A zero can also be false where the real crystal has a lower symmetry."}, "notes": ["The remaining notes are on the crystal's structure and ground state.", "r²SCAN puts the magnetic metals Cr, Fe and Co too low in energy beside many of their compounds, so one that has been made can seem unstable, most of all where that element is among its competing phases.", "r²SCAN can give a metal moments that are too large, or that the real one lacks, and can choose the wrong order."], "structure": {"cell": {"a": 6.775}, "sites": [["Hf", "4a", 0, 0, 0], ["Co", "16e", 0.6252, 0.6252, 0.6252], ["Pd", "4c", 0.25, 0.25, 0.25]], "relaxed_in": "r²SCAN", "starting_structure": "a calculated one from the Alexandria database"}, "values": {"band_gap_eV": 0.0}, "ground_state": {"method": "r²SCAN", "program": "dft", "energy_above_hull_meV_per_atom": 70, "band_gap_eV": 0.0, "band_gap_with_spin_orbit_eV": 0.0, "magnetic_order": "ferromagnetic"}, "notes_on_the_results": {"notes": ["It isn't counted as a half-metal in HSE06: the minority spin has a gap of 0.08 eV, but the Fermi level lies at or beyond its lower edge."]}, "run_times": {"this_property": ["HSE06 single point with band energies (6 atoms, 6×6×6 k-mesh, bands at 5 k-points, spin-polarised): 33 s on 16 vCPUs (AMD EPYC).", "HSE06 single point (6 atoms, 6×6×6 k-mesh, spin-polarised): 29 s on 16 vCPUs (AMD EPYC).", "Together these used 17 vCPU-minutes."]}}